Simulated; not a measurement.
{"formula": "NiMnI4", "space_group": "R-3m", "property": "relaxed structure and formation energy", "method": {"name": "r²SCAN+U+rVV10 (U = 2.4 eV on Ni and 1.7 eV on Mn)", "program": "our DFT code", "known_error": "On oxides and halides with a U in our tests, it missed measured formation enthalpies by 0.03 eV per atom and volumes by 2% on average. Its competing phases and elements may have used any of our builds. Put on one zero, their energies agreed within 0.13 meV per atom in nine of ten, but about one magnetic run in fifty ended in another state."}, "notes": ["A learned potential took the relaxation's first steps, and DFT finished it. No distortion of lower symmetry was looked for, except any that an order of spins or orbitals brings, so the crystal may be unstable against one.", "The values with spin–orbit coupling rest on a further run, with no atom moved and the spins started along c. All the others leave it out. In our tests on six compounds, our DFT code and VASP differed by 0.01 eV per atom on average in the coupling's effect on the formation energy.", "The hull is built from a list of measured and predicted phases of these elements, in the same method. Most of those were relaxed by a learned potential and then loosely by DFT, which in a few left the potential's cell as it was.", "The energies of the metals with a U, and of O₂, F₂ and Cl₂, each have a shift that is fitted to measured formation enthalpies.", "A label such as I1 counts that element's sites, in the structure's order.", "Through its 6 I, Ni shares edges with 6 Ni. Through its 6 I, Mn shares edges with 6 Mn.", "The formation energy is relative to Ni's fitted energy, Mn's fitted energy and solid I₂.", "Our list of phases has no other structure of this formula, so none was compared.", "In our tests on five chlorides and bromides, the gap in r²SCAN with a U was up to 1.5 eV too narrow.", "With spin–orbit coupling a gap in r²SCAN+U+rVV10 is usually too narrow, so it needn't be nearer the real one than the gap without.", "r²SCAN+U+rVV10 can choose the wrong magnetic order, or give one to a crystal that really has none."], "structure": {"cell": {"a": 4.037, "c": 40.58}, "sites": [["Ni", "3a", 0, 0, 0], ["Mn", "3b", 0, 0, 0.5], ["I", "6c", 0, 0, 0.2088], ["I", "6c", 0, 0, 0.3709]], "relaxed_in": "r²SCAN+U+rVV10 (U = 2.4 eV on Ni and 1.7 eV on Mn)", "before_relaxation": {"source": "a calculated one, made by putting other elements into a structure from the Materials Project or the Crystallography Open Database and relaxing it with the learned potential PET-OMat", "space_group": "R-3m", "cell": {"a": 4.047, "c": 43.475}, "sites": [["Ni", "3a", 0, 0, 0], ["Mn", "3b", 0, 0, 0.5], ["I", "6c", 0, 0, 0.2057], ["I", "6c", 0, 0, 0.3675]]}}, "values": {"formation_energy_eV_per_atom": -0.556, "energy_above_hull_meV_per_atom": 9, "band_gap_eV": 1.5, "gap_is_direct": false, "least_direct_gap_eV": 1.68, "density_g_per_cm3": 5.4, "volume_Å3_per_atom": 31.83, "magnetic_order": "ferrimagnetic", "kind_of_order_is_decided_in_this_method": true, "net_moment_μB_per_formula_unit": 3.0, "formation_energy_with_spin_orbit_eV_per_atom": -0.539, "band_gap_with_spin_orbit_eV": 1.19, "dimensions_of_bonding": 2, "is_polar": false, "nearest_neighbours_Å": {"Ni–I": 2.79, "Mn–I": 2.89}, "neighbours": {"Ni": "6 I at 2.79 Å [NiI₆ octahedron]", "Mn": "6 I at 2.89 Å [MnI₆ octahedron]", "I1": "3 Mn at 2.89 Å", "I2": "3 Ni at 2.79 Å"}, "lowest_mixture_of_other_formulas": [{"formula": "MnI2", "space_group": "P-3m1", "share_of_atoms": 0.5, "formation_energy_eV_per_atom": -0.848, "structure_is_from": "the Materials Project"}, {"formula": "NiI2", "space_group": "R-3m", "share_of_atoms": 0.5, "formation_energy_eV_per_atom": -0.283, "structure_is_from": "the Materials Project"}], "energy_above_that_mixture_meV_per_atom": 9}, "notes_on_the_results": {"notes": ["The strongest bonds, judged by their lengths, form layers, and the shortest contact between those is I–I at 4.23 Å.", "Occupations of the d shells' natural orbitals, out of 1 for each spin, with U = 1.7 eV on Mn and 2.4 eV on Ni: Ni, majority 1.00 × 5 and minority 0.99 × 3, 0.25 × 2; Mn, majority 1.00 × 5 and minority 0.12 × 2, 0.02 × 3.", "The band gap is indirect, from the zone-boundary point k = (0, 0, 1.5) to a point near k = (0.24, 0.24, 0). Both edges of the gap belong to the majority spin. The least direct gap within one spin lies at a point near k = (0, 0.18, 1.09). Here k is in the reciprocal axes of the conventional cell."]}, "run_times": {"relaxation_and_ground_state": ["Our DFT code, r²SCAN+U+rVV10 single point, 8 runs (spin-polarised): from 8 s (6 atoms, 64 k-points, light settings) to 24 s (12 atoms, 49 k-points, light settings) on 4 vCPUs (Intel Xeon), summing to 2.1 min.", "Our DFT code, r²SCAN+U+rVV10 single point, 2 runs (spin-polarised, light settings): 14 s (24 atoms, 32 k-points) and 17 s (12 atoms, 64 k-points) on 16 vCPUs.", "Our DFT code, r²SCAN+U+rVV10 relaxation (6 atoms, 64 k-points, spin-polarised, 7 steps): 44 s on 4 vCPUs (Intel Xeon).", "Our DFT code, r²SCAN+U+rVV10 relaxation, 4 runs (spin-polarised): from 7 s (6 atoms, 256 k-points, 2 steps) to 17 s (6 atoms, 242 k-points, 5 steps) on 16 vCPUs (Intel Xeon), summing to 44 s.", "Our DFT code, r²SCAN+U+rVV10 single point with band energies, 2 runs (6 atoms, 242 k-points, spin-polarised): 11 s (bands at 43 k-points) and 15 s (bands at 54 k-points) on 16 vCPUs (Intel Xeon).", "Our DFT code, r²SCAN+U+rVV10 single point with band energies, 3 runs (6 atoms, spin-polarised): from 15 s (242 k-points, bands at 12 k-points) to 23 s (242 k-points, bands at 23 k-points) on 4 vCPUs (Intel Xeon), summing to 57 s.", "Our DFT code, r²SCAN+U+rVV10+SOC single point with band energies, 2 runs (6 atoms, 49 k-points): 7 s (with a search for the band edges over many further k-points) and 13 s (bands at 16 k-points) on 16 vCPUs (Intel Xeon).", "Together these used 47 vCPU-minutes."]}}